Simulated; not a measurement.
{"formula": "Ni6PdCu5", "space_group": "Immm", "property": "magnetocrystalline anisotropy and orbital moments", "method": {"name": "r²SCAN with spin–orbit coupling, in the projected form, by second variation, summed by tetrahedra, without the spins' canting", "program": "dft", "known_error": "On 20 ferromagnetic metals in our tests, given their measured structures and orders, it had the measured easy direction for 16 and the anisotropy constant within a factor of two for 10, but another order can reverse its sign. r²SCAN has no unique form for spins that can tilt. On 60 random magnets with small cells, in the DFT code but with smearing, older PAW data and coarser k-meshes, the spin–orbit part in its multicollinear form, which we trust less, differed from the projected form's by a median of 21%, and had the other sign for 6."}, "notes": ["The anisotropy is for 0 K, and includes the dipolar energy. We haven't tested the orbital moments against measurements.", "An element's sites are numbered as they come in the structure.", "The remaining notes are on the crystal's structure and ground state.", "r²SCAN can give a metal moments that are too large, or that the real one lacks, and can choose the wrong order."], "caution": "Some of these results are doubtful; see the notes after them.", "structure": {"cell": {"a": 3.528, "b": 7.181, "c": 10.652}, "sites": [["Ni", "4g", 0, 0.2562, 0], ["Ni", "8l", 0, 0.2474, 0.3314], ["Pd", "2b", 0, 0.5, 0.5], ["Cu", "2c", 0.5, 0.5, 0], ["Cu", "4i", 0, 0, 0.1713], ["Cu", "4j", 0.5, 0, 0.3335]], "relaxed_in": "r²SCAN", "starting_structure": "a calculated one from the Alexandria database"}, "values": {"anisotropy_constant_MJ_per_m3": 0.0027, "anisotropy_energy_meV_per_magnetic_atom": 0.0004, "hard_axis": "b", "direction_is_clear_of_the_k_point_error": false, "spin_magnetisation_T": 0.28, "orbital_moments_μB": {"spins along a": {"Ni1": 0.043, "Ni2": 0.05, "Pd": 0.018, "Cu1": 0.002, "Cu3": 0.002}, "spins along c": {"Ni1": 0.057, "Ni2": 0.044, "Pd": 0.017, "Cu1": 0.003, "Cu3": 0.002}}}, "ground_state": {"method": "r²SCAN", "program": "dft", "energy_above_hull_meV_per_atom": 104, "magnetic_order": "ferromagnetic"}, "notes_on_the_results": {"notes": ["Spin–orbit coupling is added to the collinear state by second variation. In r²SCAN the spin moments within atomic spheres are Ni1 0.56, Ni2 0.51, Pd 0.22, Cu1 0.03, Cu2 0.03 μB.", "The easiest direction comes out as a. Spins along c cost 0.0004 meV per magnetic atom more, and along b, the hardest, 0.0723. The barrier between the first two is K = 0.003 MJ/m³, to within about 0.042 from the k-points and how they are summed. K is too near its error, so which direction is easier isn't settled.", "In meV per magnetic atom, the energy along c less that along a is made of +0.0002 from spin–orbit coupling in second variation with smearing, +0.0001 from removing the smearing and +0.0000 from the dipolar fields between the atoms (without a sample's shape). Half the change in each element's spin–orbit energy is Ni +0.0004, Pd +0.0002, Cu −0.0011. That splits what two elements cause together equally between them, and would add up to the first part if second order were exact. Here the shares add up to −0.0004, which is far from it, so they are at best a rough guide to which element causes the anisotropy.", "Orbital moments are means over a site's atoms, projected on orthogonalised (Löwdin) atomic orbitals, in second variation, and positive where parallel to the atom's spin.", "The anisotropy field 2|K|/M would be 0.0246 T and the hardness 0.21, but no field, magnetic hardness or energy product is given as a value, since K's sign isn't settled.", "The elements' parts nearly cancel, so second variation may be far off a self-consistent result.", "The dipolar part is summed over the spin density of the run without spin–orbit coupling. It leaves out each atom's field on itself, taking an atom to be all the points that lie nearest to it.", "In its projected form, r²SCAN sees the spin density only along the direction that is being tested, so a tilt of the spins away from that direction has no exchange field. Symmetry lets the spins cant when they lie along some of these directions. The projected form leaves out the energy of that canting, which can exceed the whole anisotropy, and reverse its sign.", "The finest k-mesh has 3,456 points. The directions' energies are summed on it by tetrahedra, which have no smearing but converge more slowly with the k-mesh. The density, the spin and orbital moments and the elements' shares have a Gaussian smearing of 0.1 eV. The PAW data and the cutoff, of 528 eV, are the defaults of the DFT code."]}, "run_times": {"this_property": ["r²SCAN single point (12 atoms, 432 k-points, spin-polarised): 33 s on 8 vCPUs (Intel Xeon).", "NumPy and SciPy, dipolar sum over the spin density: 4 s on 8 vCPUs (Intel Xeon).", "r²SCAN single point with force-theorem magnetic anisotropy, continued from the converged state (12 atoms, 432 k-points, 3,456-point k-mesh for the non-self-consistent bands, spin-polarised): 6.0 min on 8 vCPUs (Intel Xeon).", "Together these used 53 vCPU-minutes."]}}